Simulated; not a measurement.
{"formula": "K5MnH8", "space_group": "Cmmm", "property": "electric field gradients and quadrupole couplings", "method": {"name": "r²SCAN", "program": "dft", "known_error": "In our tests on 74 crystals, none a known magnet or with a U, 83 quadrupole couplings lay typically 10% from the measured ones, but small ones can be far off, and in four salts with nearly degenerate d orbitals Fe's Mössbauer splittings were mostly 1.6 to 3 times too large."}, "notes": ["The gradients are for atoms at rest. Vzz is the tensor's principal value of largest size. A coupling is the size of eQVzz/h, for the isotope's tabulated quadrupole moment Q (Stone, IAEA, INDC(NDS)-0833, 2021). A site's number counts its element's sites in the structure's order.", "The gradients are those of the magnetic state, whose order, uneven filling of the orbitals or slight distortion can give a site a gradient or an asymmetry that the structure's symmetry forbids. Where it makes a site's atoms differ, the largest is given. An NQR line leaves out the hyperfine field of that order, which would split it.", "Our tests had no ²H.", "The remaining notes are on the crystal's structure and ground state.", "r²SCAN can choose the wrong magnetic order, or give one to a crystal that really has none."], "caution": "The crystal's structure or ground state is in some doubt; see the notes after the results.", "structure": {"cell": {"a": 7.661, "b": 10.056, "c": 7.449}, "sites": [["K", "2a", 0, 0, 0], ["K", "8m", 0.25, 0.25, 0.2648], ["Mn", "2d", 0, 0, 0.5], ["H", "4i", 0, 0.2635, 0], ["H", "4j", 0, 0.1671, 0.5], ["H", "8o", 0.1523, 0, 0.3387]], "relaxed_in": "r²SCAN", "starting_structure": "a calculated one, made by putting other elements into a structure from the Materials Project or the Crystallography Open Database and relaxing it with the learned potential PET-OMat"}, "values": {"sites": {"K1": {"Vzz_1e21_V_per_m2": 4.61, "asymmetry": 0.04, "isotope": "39K", "quadrupole_coupling_size_MHz": 6.71, "highest_NQR_line_MHz": 3.36}, "K2": {"Vzz_1e21_V_per_m2": -2.46, "asymmetry": 0.58, "isotope": "39K", "quadrupole_coupling_size_MHz": 3.58, "highest_NQR_line_MHz": 1.89}, "Mn": {"Vzz_1e21_V_per_m2": 12.2, "asymmetry": 0.15, "Vzz_axis": "along a", "isotope": "55Mn", "quadrupole_coupling_size_MHz": 97.6, "highest_NQR_line_MHz": 29.1}, "H1": {"Vzz_1e21_V_per_m2": -0.045, "asymmetry": 0.24, "isotope": "2H", "quadrupole_coupling_size_MHz": 0.0031, "highest_NQR_line_MHz": 0.0025}, "H2": {"Vzz_1e21_V_per_m2": 0.74, "asymmetry": 0.3, "isotope": "2H", "quadrupole_coupling_size_MHz": 0.051, "highest_NQR_line_MHz": 0.042}, "H3": {"Vzz_1e21_V_per_m2": 0.77, "asymmetry": 0.04, "isotope": "2H", "quadrupole_coupling_size_MHz": 0.054, "highest_NQR_line_MHz": 0.041}}}, "ground_state": {"method": "r²SCAN", "program": "dft", "energy_above_hull_meV_per_atom": 57, "magnetic_order": "antiferromagnetic", "kind_of_order_is_decided_in_this_method": false}, "notes_on_the_results": {"notes": ["By Löwdin's projections, Mn's d orbitals hold 5.74 electrons, and dxy + dx²−y² − (dxz + dyz)/2 − dz² is +0.76, with z along the axis of Vzz. These counts move charge from anions to cations, so they compare only between sites with like neighbours, and to about 0.03 electron. A positive imbalance makes Vzz more positive, but uneven p orbitals, which aren't counted, often outweigh it.", "The remaining notes are on the crystal's structure and ground state.", "The magnetic order is undecided, since the lowest states are too close to rank with confidence.", "The gap depends on the order: in r²SCAN and on the same k-points, another state, with a net moment of 2.0 μB per formula unit, has a gap that is 0.20 eV narrower.", "Without a U, the gap in r²SCAN of a compound with moments on an open d shell can be several times too narrow."]}, "run_times": {"this_property": ["r²SCAN single point with electric field gradients (28 atoms, 72 k-points, spin-polarised): 23 s on 16 vCPUs (Intel Xeon).", "r²SCAN single point (28 atoms, 72 k-points, spin-polarised): 21 s on 16 vCPUs (Intel Xeon).", "Together these used 12 vCPU-minutes."]}}